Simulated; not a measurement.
{"formula": "BaSrYSbO6", "space_group": "P222", "property": "relaxed structure and formation energy", "method": {"name": "r²SCAN", "program": "dft", "known_error": "On oxides and halides in our tests, it missed measured formation enthalpies by 0.07 eV per atom and volumes by 1% on average. Its competing phases and elements may have used any of our builds. Put on one zero, their energies agreed within 0.13 meV per atom in nine of ten, but about one magnetic run in fifty ended in another state."}, "notes": ["A learned potential took the relaxation's first steps, and DFT finished it. No distortion of lower symmetry was looked for, except any that an order of spins or orbitals brings, so the crystal may be unstable against one.", "The values with spin–orbit coupling rest on a further run, with no atom moved. All the others leave it out.", "The hull is built from a list of measured and predicted phases of these elements, in the same method. Most of those were relaxed by a learned potential and then loosely by DFT, which in a few left the potential's cell as it was.", "In our tests the cohesive energies of 22 transition metals missed by 0.4 eV per atom on average, and a compound carries its elements' errors in proportion.", "A label such as Ba1 counts that element's sites, in the structure's order.", "The relaxed crystal is itself among the listed phases, one from the Materials Project.", "The gap in r²SCAN is typically 20 to 30% too narrow, by our tests."], "caution": "Some of these results are doubtful; see the notes after them.", "structure": {"cell": {"a": 8.356, "b": 8.343, "c": 8.365}, "sites": [["Ba", "1a", 0, 0, 0], ["Ba", "1b", 0.5, 0, 0], ["Ba", "1c", 0, 0.5, 0], ["Ba", "1h", 0.5, 0.5, 0.5], ["Sr", "1d", 0, 0, 0.5], ["Sr", "1e", 0.5, 0.5, 0], ["Sr", "1f", 0.5, 0, 0.5], ["Sr", "1g", 0, 0.5, 0.5], ["Y", "4u", 0.2502, 0.2504, 0.7484], ["Sb", "4u", 0.2499, 0.2508, 0.2529], ["O", "4u", 0.0138, 0.2753, 0.2405], ["O", "4u", 0.2313, 0.2794, 0.4872], ["O", "4u", 0.2232, 0.0146, 0.278], ["O", "4u", 0.2622, 0.2293, 0.0154], ["O", "4u", 0.2816, 0.4857, 0.225], ["O", "4u", 0.4855, 0.2208, 0.2725]], "relaxed_in": "r²SCAN", "before_relaxation": {"source": "a calculated one from the Materials Project", "space_group": "P222", "cell": {"a": 8.447, "b": 8.448, "c": 8.455}, "sites": [["Ba", "1a", 0, 0, 0], ["Ba", "1b", 0.5, 0, 0], ["Ba", "1c", 0, 0.5, 0], ["Ba", "1h", 0.5, 0.5, 0.5], ["Sr", "1d", 0, 0, 0.5], ["Sr", "1e", 0.5, 0.5, 0], ["Sr", "1f", 0.5, 0, 0.5], ["Sr", "1g", 0, 0.5, 0.5], ["Y", "4u", 0.2505, 0.2505, 0.7478], ["Sb", "4u", 0.2499, 0.2508, 0.2533], ["O", "4u", 0.0131, 0.2723, 0.2332], ["O", "4u", 0.2228, 0.2819, 0.4875], ["O", "4u", 0.2245, 0.0138, 0.279], ["O", "4u", 0.2688, 0.2299, 0.0152], ["O", "4u", 0.2818, 0.4863, 0.2255], ["O", "4u", 0.4855, 0.2209, 0.2809]]}}, "values": {"formation_energy_eV_per_atom": -2.933, "energy_above_hull_meV_per_atom": 15, "cohesive_energy_eV_per_atom": 5.69, "band_gap_eV": 4.65, "gap_is_direct": true, "least_direct_gap_eV": 4.65, "density_g_per_cm3": 6.06, "volume_Å3_per_atom": 14.58, "magnetic_order": "none", "formation_energy_with_spin_orbit_eV_per_atom": -2.929, "band_gap_with_spin_orbit_eV": 4.65, "least_direct_gap_with_spin_orbit_eV": 4.65, "dimensions_of_bonding": 3, "is_polar": false, "nearest_neighbours_Å": {"Sb–O": 1.98, "Y–O": 2.2, "Sr–O": 2.62, "Ba–O": 2.75}, "neighbours": {"Ba1, Ba2 and Ba3": "12 O at 2.75 to 3.28 Å [distorted BaO₁₂ cuboctahedron]", "Ba4": "12 O (4 at 2.91, 4 at 2.94 and 4 at 3.01 Å)", "Sr1 and Sr2": "12 O (4 at 2.62 to 2.63 and 8 at 3.01 to 3.26 Å) [distorted SrO₁₂ cuboctahedron]", "Sr3": "12 O (4 at 2.65, 4 at 2.97 and 4 at 3.24 Å) [distorted SrO₁₂ cuboctahedron]", "Sr4": "12 O (4 at 2.67, 4 at 2.87 and 4 at 3.29 Å) [distorted SrO₁₂ cuboctahedron]", "Y": "6 O at 2.20 to 2.24 Å [YO₆ octahedron]", "Sb": "6 O (1 at 1.98, 4 at 1.99 and 1 at 2.00 Å) [SbO₆ octahedron]", "O1": "1 Sb at 1.99 Å, 1 Y at 2.22 Å, 2 Ba at 2.75 and 3.06 Å and 2 Sr at 2.87 and 3.16 Å", "O2": "1 Sb at 1.98 Å, 1 Y at 2.20 Å, 3 Sr (1 at 2.67, 1 at 3.03 and 1 at 3.24 Å) and 1 Ba at 2.91 Å", "O3, O5 and O6": "1 Sb at 1.99 Å, 1 Y at 2.23 Å, 2 Sr (1 at 2.62 to 2.65 and 1 at 2.97 to 3.29 Å) and 2 Ba at 2.93 to 3.28 Å", "O4": "1 Sb at 2.00 Å, 1 Y at 2.24 Å, 3 Ba (1 at 2.76, 1 at 2.91 and 1 at 3.15 Å) and 1 Sr at 3.01 Å"}, "shortest_distances_of_other_pairs_Å": {"Sr–Sb": 3.6, "Ba–Sb": 3.6, "Ba–Y": 3.61, "Sr–Y": 3.61}, "lowest_mixture_of_other_formulas": [{"formula": "Ba2YSbO6", "space_group": "Fm-3m", "share_of_atoms": 0.5, "formation_energy_eV_per_atom": -2.953, "structure_is_from": "the Materials Project"}, {"formula": "Sr2YSbO6", "space_group": "P2_1/c", "share_of_atoms": 0.5, "formation_energy_eV_per_atom": -2.944, "structure_is_from": "the Materials Project"}], "energy_above_that_mixture_meV_per_atom": 15}, "notes_on_the_results": {"notes": ["Through its 12 O, Ba1 shares faces with 4 Ba, 2 Sr, 4 Y and 4 Sb, and corners with 12 Sr. Through their 12 O, Ba2 and Ba3 each share faces with 2 Ba, 4 Sr, 4 Y and 4 Sb, and corners with 8 Ba and 4 Sr. Through its 12 O, Ba4 shares faces with 6 Sr, 4 Y and 4 Sb, and corners with 8 Ba and 4 Sr. Through its 12 O, Sr1 shares faces with 2 Ba, 4 Sr, 4 Y and 4 Sb, and corners with 12 Ba. Through its 12 O, Sr2 shares faces with 6 Ba, 4 Y and 4 Sb, and corners with 4 Ba and 8 Sr. Through their 12 O, Sr3 and Sr4 each share faces with 4 Ba, 2 Sr, 4 Y and 4 Sb, and corners with 4 Ba and 8 Sr. Through its 6 O, Y shares faces with 4 Ba and 4 Sr, and corners with 6 Sb. Through its 6 O, Sb shares faces with 4 Ba and 4 Sr, and corners with 6 Y.", "The formation energy is relative to bcc Ba, fcc Sr (ferromagnetic in r²SCAN, unlike the real metal; the moments lower that metal by about 8 meV per Sr atom), hcp Y (ferromagnetic in r²SCAN, unlike the real metal; the moments lower that metal by about 40 meV per Y atom), rhombohedral Sb and O₂ molecules.", "Learned potentials relaxed some other structures of this formula and put them higher, and DFT didn't calculate them, so one may still be lower. The nearest is in space group F-43m, and is estimated to lie about 15 meV per atom higher.", "No moments survive from a start with parallel spins.", "The band gap is direct, at Γ."]}, "run_times": {"relaxation_and_ground_state": ["The learned potential PET-MAD, first guess at the structure, which DFT may not use (40 atoms): 13 s on 4 vCPUs (Intel Xeon).", "r²SCAN single point, 2 runs (40 atoms): 27 s (3×3×3 k-mesh, spin-polarised) and 34 s (96 k-points) on 16 vCPUs (AMD EPYC).", "r²SCAN single point (40 atoms, 3×3×3 k-mesh): 42 s on 4 vCPUs (AMD EPYC).", "r²SCAN relaxation (40 atoms, 3×3×3 k-mesh, 4 steps): 24 s on 16 vCPUs (AMD EPYC).", "r²SCAN single point with band energies, 2 runs (40 atoms, 3×3×3 k-mesh): 16 s (bands at 4 k-points) and 36 s (bands at 42 k-points) on 16 vCPUs (AMD EPYC).", "r²SCAN+SOC single point with band energies (40 atoms, 3×3×3 k-mesh, bands at 10 k-points): 76 s on 16 vCPUs (AMD EPYC).", "Together these used 60 vCPU-minutes."]}}